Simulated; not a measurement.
{"formula": "BiTa7O19", "space_group": "P-6c2", "property": "Pockels effect", "method": {"name": "r²SCAN perturbation theory for χ⁽²⁾, the Raman tensors, the Born charges and the vibrations at Γ, in a clamped cell at 0 K and at low optical frequency", "program": "The DFT code, with our own scripts for combining those by Veithen, Gonze and Ghosez's formula", "known_error": "In our tests on ten bulk crystals with gaps over 1.5 eV in r²SCAN, a main entry was typically 16% from the measured one and 0.6 to 1.3 times it, but three or four times off against films of AlN and GaN, and other entries were rougher."}, "notes": ["r is in Voigt's notation, with x along a and z along c. Symmetry gives the entries that aren't listed, and all change sign in the inverted crystal.", "Each largest value is over all polarisations of the light and directions of the field. The field's sense, which isn't given, is the one that makes r positive, and its parts' signs follow that.", "A field E changes the refractive index n by −n³rE/2.", "The tests that give the known error had no compound of Bi.", "The values leave out spin–orbit coupling.", "The remaining notes are on the crystal's structure and ground state.", "With spin–orbit coupling a gap in r²SCAN is usually too narrow, so it needn't be nearer the real one than the gap without."], "caution": "Some of these results are doubtful; see the notes after them.", "values": {"largest_r_pm_per_V": 0.44, "largest_n3r_pm_per_V": 5.53, "largest_n3r_over_the_permittivity_along_the_field_pm_per_V": 0.14, "of_the_largest_r": {"light_polarised": "along a", "field": "at θ = 90° from z and φ = 90° from x", "electrons_part_pm_per_V": -0.2, "ions_part_pm_per_V": 0.65, "clamped_permittivity_along_the_field": 39.6, "vibrations_that_give_most": [{"frequency_cm-1": 154, "part_pm_per_V": 1.31, "kinetic_energy": "52% on O and 48% on Ta"}, {"frequency_cm-1": 160, "part_pm_per_V": -0.88, "kinetic_energy": "58% on Ta and 42% on O"}]}, "r_pm_per_V": {"r22": -0.44}, "electrons_parts_pm_per_V": {"r22": 0.2}, "ions_parts_pm_per_V": {"r22": -0.65}, "refractive_indices_for_light_polarised": {"across c": 2.317, "along c": 2.375}}, "structure": {"cell": {"a": 6.226, "c": 20.055}, "sites": [["Bi", "2a", 0, 0, 0], ["Ta", "2c", "1/3", "2/3", 0], ["Ta", "12l", 0.0266, 0.3341, 0.1564], ["O", "4g", 0, 0, 0.134], ["O", "4h", "1/3", "2/3", 0.1669], ["O", "6k", 0.0437, 0.2922, 0.25], ["O", "12l", 0.0991, 0.3832, 0.0571], ["O", "12l", 0.4209, 0.0875, 0.6537]], "relaxed_in": "r²SCAN", "starting_structure": "a measured one from the Crystallography Open Database"}, "ground_state": {"method": "r²SCAN", "program": "dft", "energy_above_hull_meV_per_atom": 0, "magnetic_order": "none"}, "notes_on_the_results": {"notes": ["The electrons' response keeps r²SCAN's own gap, which is about 3.6 eV on its k-mesh, though a mesh can miss the band edges. The cell is clamped, as above its acoustic resonances, so the part that a piezoelectric strain adds is left out.", "An error of 0.06 eV/Å² in the force constants could change the largest r by up to about 0.07 pm/V.", "The product n³r is largest for about the same light and field as r.", "The ratio of n³r to the clamped permittivity along the field is largest for about the same light and field as r.", "The remaining notes are on the crystal's structure and ground state.", "The ground state's band edges weren't searched for again with spin–orbit coupling, so its gap with that may be too wide.", "Without spin–orbit coupling, a wide gap in r²SCAN of an oxide of Bi is typically within about 10% of the measured edge of absorption."]}, "run_times": {"this_property": ["r²SCAN DFPT Raman tensors and χ⁽²⁾ with their ground state (54 atoms, 9 k-points, 32-point k-mesh for the density and further k-points of its own for the field's response): 5.9 min on 16 vCPUs (AMD EPYC).", "r²SCAN DFPT Γ-point phonons, permittivity and Born charges with their ground state (54 atoms, 32 k-points, further k-points of its own for the field's response): 8.1 min on 16 vCPUs (AMD EPYC).", "Together these used 3.7 vCPU-hours."]}}